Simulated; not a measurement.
{"formula": "KSnBr3", "space_group": "Cmcm", "property": "refractive index and optical absorption", "method": {"name": "r²SCAN+rVV10 by independent particles, moved to HSE06's gap, without excitons, local fields, phonons or spin–orbit coupling", "program": "dft", "known_error": "In our tests on 54 crystals with direct gaps over 1.2 eV, it missed the refractive index measured below the gap by 3% on average, while Abbe numbers were about a quarter too high, and absorption near the edge was often only half the measured."}, "notes": ["The onsets share the error of HSE06's gap. In our tests on 31 oxides and halides of Zn, Cd, Ga, In, Ge, Sn or Sb, HSE06's gap was nearly always narrower than the measured one, by 0.55 eV on average.", "If this is a halide perovskite, its gap with the coupling is far too narrow: in our tests by 0.5 eV with germanium, and in static cubic cells by 1.1 to 2.1 with tin and 1.5 with lead.", "Coordinates of k are in the reciprocal axes of the conventional cell.", "The remaining notes are on the crystal's structure and ground state.", "The gap of a halide in r²SCAN+rVV10 is typically 25 to 35% too narrow, by our tests.", "With spin–orbit coupling a gap in r²SCAN+rVV10 is usually too narrow, so it needn't be nearer the real one than the gap without."], "caution": "Some of these results are doubtful; see the notes after them.", "structure": {"cell": {"a": 4.316, "b": 13.951, "c": 10.934}, "sites": [["K", "4c", 0, 0.2495, 0.25], ["Sn", "4a", 0, 0, 0], ["Br", "4c", 0, 0.9239, 0.25], ["Br", "8f", 0, 0.358, 0.5571]], "relaxed_in": "r²SCAN+rVV10", "starting_structure": "a calculated one from the Open Quantum Materials Database"}, "values": {"refractive_index_at_long_wavelengths": 2.12, "electronic_permittivity": 4.51, "refractive_index_at_589_nm": 2.26, "refractive_index_at_589_nm_by_polarisation": {"along a": 2.23, "along b": 2.2, "along c": 2.36}, "birefringence_at_long_wavelengths": 0.092, "birefringence_at_589_nm": 0.166, "abbe_number": 9.2, "onset_of_direct_absorption_at_1_per_μm_eV": 2.94, "onset_above_band_gap_eV": 0.21, "onset_of_direct_absorption_at_10_per_μm_eV": 3.23, "direct_absorption_at_589_nm_per_μm": 0, "efficiency_of_an_ideal_solar_cell_0.5_μm_thick_by_direct_absorption_percent": 4.9}, "ground_state": {"method": "r²SCAN+rVV10", "program": "dft", "energy_above_hull_meV_per_atom": 15, "magnetic_order": "none"}, "notes_on_the_results": {"notes": ["Every transition is moved up by 0.42 eV, which makes the least direct gap 2.89 eV, as in HSE06. The band gap in HSE06 is 2.73 eV, and without phonons nothing is absorbed between the two.", "The transition across r²SCAN+rVV10's least direct gap, at the zone-boundary point k = (0, 1, 0), is allowed: its Kane energy 2|p|²/m is 1.98 eV, as a mean over polarisations (0.00 along a, 2.6 along b and 3.3 along c). That is summed over the 2 transitions within about 0.03 eV of the lowest.", "Some polarisation reaches 1 per μm at 2.91 eV, and at 3.43 eV all of them do, a spread of 0.52 eV. By axis, it is first reached at 3.43 eV along a, 2.93 eV along b and 2.91 eV along c.", "Up to 10 eV, the mean ε₂, smoothed by 0.1 eV, has peaks of 6.9 at 5.6 eV and 4.0 at 9.0 eV.", "Sunlight (AM1.5G) offers 3.7 mA/cm² above the band gap of 2.73 eV, of which a film 500 nm thick on a mirror, with no reflection at its front, absorbs 2.2 by direct transitions. With only the radiative loss of a perfect absorber with that gap, a film's efficiency would be 4.9%.", "Spin–orbit coupling, which is left out, narrows the least direct gap by 0.16 eV, and may move the onsets by as much. The Abbe number would be lower, with the edge so near to blue light.", "The remaining notes are on the crystal's structure and ground state.", "Another structure of this formula, one from the Materials Project in space group Pnma, lies 11 meV per atom below the crystal."]}, "run_times": {"this_property": ["HSE06 single point with band energies (10 atoms, 48 k-points, bands at 3 k-points): 28 s on 16 vCPUs (Intel Xeon).", "r²SCAN+rVV10 single point with independent-particle optics (10 atoms, 81 k-points, 101 bands, k·p interpolation between the k-points): 45 s on 4 vCPUs (Intel Xeon).", "r²SCAN+rVV10 single point with independent-particle optics (10 atoms, 81 k-points, 1 k-point for the optics, 21 empty bands): 22 s on 4 vCPUs (Intel Xeon).", "Together these used 12 vCPU-minutes."]}}